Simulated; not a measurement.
{"formula": "Sc2Rh5P2", "space_group": "P4/mmm", "property": "surface energy and work function", "of": {"face": "(0 0 1)", "terminations": ["Sc, with P at 1.13 Å beneath it as cut", "P, with 2 Rh at 1.05 Å beneath it as cut"]}, "method": {"name": "r²SCAN on a slab", "program": "dft", "known_error": "In our r²SCAN tests, work functions were 0.2 eV too low on average and up to 0.7 (37 faces of 16 crystals), and five elements' mean surface energies within 21% of measurement; compounds' are untested."}, "notes": ["The surface stress is rough: in our test on one face of a metal, it went from 0.8 to 1.9 N/m with the mesh and the thickness.", "The cut breaks 25.1 Sc–P (3.04 Å), 25.1 Sc–Rh (2.96 Å) and 6.3 P–P (2.26 Å) bonds per nm², for the two new faces together.", "The slab's two sides differ, so its energy and stress are their means, and any pair of numbers is in the order of the terminations.", "The slab is bare and stoichiometric. A learned potential (PET-OMat) chose its cut and starting positions, from which r²SCAN relaxed it, with its middle held. A reconstruction may have been missed, and no other thickness was tried."], "structure": {"cell": {"a": 3.992, "c": 8.4}, "sites": [["Sc", "1a", 0, 0, 0], ["Sc", "1b", 0, 0, 0.5], ["Rh", "1c", 0.5, 0.5, 0], ["Rh", "4i", 0, 0.5, 0.2399], ["P", "2h", 0.5, 0.5, 0.3654]], "relaxed_in": "r²SCAN", "starting_structure": "a calculated one from the Alexandria database", "slab": {"atoms": 18, "thickness_A": 16.8, "surface_cell": {"a": 3.99, "b": 3.99, "gamma": 90.0}}}, "values": {"mean_surface_energy_J_per_m2": 1.39, "work_function_eV": [2.77, 5.28], "mean_tensile_surface_stress_averaged_over_directions_N_per_m": 1.2, "outer_atoms_move_out_from_slab_middle_A": [{"Sc": -0.45}, {"P": -0.08}]}, "ground_state": {"method": "r²SCAN", "program": "dft", "energy_above_hull_meV_per_atom": 17, "magnetic_order": "none"}, "notes_on_the_results": {"notes": ["Another cut of this face gives 1.32 J/m²."]}, "run_times": {"this_property": ["The learned potential PET-OMat, first guess at the structure, which DFT may not use (9 atoms): 8 s on 4 vCPUs (Intel Xeon).", "The learned potential PET-OMat, screening and relaxations of candidate slabs, 3 runs (at most 112 atoms): from 35 s (1 face) to 2.8 min (12 faces) on 16 vCPUs, summing to 4.7 min.", "r²SCAN relaxation in a fixed cell, 5 runs (cell with vacuum): from 34 s (36 atoms, 49 k-points, 6 steps) to 1.9 min (27 atoms, 40 k-points, 6 steps) on 16 vCPUs (Intel Xeon), summing to 5.9 min.", "r²SCAN single point, 6 runs: from 13 s (18 atoms, 800 k-points) to 82 s (27 atoms, 84 k-points, cell with vacuum) on 16 vCPUs, summing to 5.3 min.", "r²SCAN single point, 3 runs (9 atoms): from 32 s (1,568 k-points) to 86 s (1,512 k-points) on 4 vCPUs (Intel Xeon), summing to 2.8 min.", "Together these used 4.5 vCPU-hours.", "These runs were for 5 cuts of its faces together."]}}